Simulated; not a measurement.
{"formula": "CaFeIn5", "space_group": "P4/mmm", "property": "plasma frequency and Fermi velocity", "method": {"name": "r²SCAN", "program": "The DFT code and BoltzTraP2 26.3.1", "known_error": "In our tests on 28 metals, its plasma frequencies missed the measured ones by 13% in the median and were mostly too high, most of all in the magnets Fe and FeSn, at 1.7 and 2.6 times the measured."}, "notes": ["BoltzTraP2 interpolated the bands from 420 irreducible k-points. The sums over the Fermi surface are at 300 K, without spin–orbit coupling. The plasma frequency is Drude's, unscreened. All electrons are taken to have one mean free path λ, which isn't calculated. Correlations that make electrons heavier are left out.", "These are the figures of the magnetic order that is given, and can change much with that order.", "The remaining notes are on the crystal's structure and ground state.", "r²SCAN puts the magnetic metals Cr, Fe and Co too low in energy beside many of their compounds, so one that has been made can seem unstable, most of all where that element is among its competing phases.", "r²SCAN can give a metal moments that are too large, or that the real one lacks, and can choose the wrong order."], "values": {"plasma_frequency_eV": 3.41, "rms_fermi_velocity_1e5_m_per_s": 4.9, "resistivity_times_mean_free_path_1e-16_ohm_m2": 22.5, "lowest_plasma_frequency_eV": 3.11, "highest_plasma_frequency_eV": 3.93, "resistivity_times_mean_free_path_along_best_axis_1e-16_ohm_m2": 17.3, "resistivity_times_mean_free_path_along_worst_axis_1e-16_ohm_m2": 26.5}, "structure": {"cell": {"a": 4.658, "c": 7.592}, "sites": [["Ca", "1a", 0, 0, 0], ["Fe", "1b", 0, 0, 0.5], ["In", "1c", 0.5, 0.5, 0], ["In", "4i", 0, 0.5, 0.3035]], "relaxed_in": "r²SCAN", "starting_structure": "a calculated one from the Alexandria database"}, "ground_state": {"method": "r²SCAN", "program": "dft", "energy_above_hull_meV_per_atom": 68, "magnetic_order": "antiferromagnetic"}, "notes_on_the_results": {"notes": ["The plasma frequency is 3.11 eV in the ab plane and 3.93 along c, with a root mean square of 3.41. On their own k-mesh, these sums have 0.44 states per eV and atom at the Fermi level.", "The resistivity times λ is 26.5 × 10⁻¹⁶ Ω m² in the ab plane and 17.3 along c, with a harmonic mean of 22.5."]}, "run_times": {"this_property": ["r²SCAN single point with band energies, 7 runs (14 atoms, 256 k-points, spin-polarised): from 19 s (bands at 32 k-points) to 59 s (bands at 420 k-points) on 16 vCPUs (AMD EPYC), summing to 4.5 min.", "BoltzTraP2, band interpolation and Boltzmann transport, 4 runs (14 atoms): from 4 s (16 bands, 32 irreducible k-points) to 7 s (18 bands, 420 irreducible k-points) on 4 vCPUs (AMD EPYC), summing to 22 s.", "Together these used 74 vCPU-minutes."]}}